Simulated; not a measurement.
{"formula": "C13H16O2", "space_group": "P-1", "property": "orbital make-up of the electronic states", "method": {"name": "r²SCAN+rVV10, with Löwdin's projections of the states", "program": "our DFT code", "known_error": "In our tests on 61 crystals, our DFT code and VASP agreed within 0.05 eV on a centre and 1 point on a share nine times in ten, but another choice of orbitals often changes a share by 10 to 60% of itself, and typically moves a centre by 0.1 eV, or by 0.3 for an early metal's d and 0.7 for a metal's p."}, "notes": ["Our DFT code projects the states on free atoms' orbitals, made orthogonal by Löwdin's method, and our own script averages over energy, so counts and shares are approximate.", "A shell's centre is the mean energy of the middle 80% of its filled states, over all its element's atoms, and its marks are the means around their 10% and 90% points. Its count includes its share of the bonds, so a formally empty shell has one too.", "Energies are from the valence-band top, and states are counted down to −12 eV. A shell may have gaps between its marks, so its centre is a mean and needn't be a level. Weight in a distant band can pull a mark far out, and the centre too.", "The shares of the highest filled and the lowest empty state are means over any states that are degenerate with them. Those within 0.3 eV can differ, since a flatter band nearby can outweigh that state.", "The rest of the states lies in shells that aren't named, such as most elements' outer s, or in no orbital, as between the atoms.", "The remaining notes are on the crystal's structure and ground state.", "In a crystal of molecules, the gap in r²SCAN+rVV10 was typically 35 to 45% narrower than by G₀W₀ in our tests."], "caution": "Some of these results are doubtful; see the notes after them.", "structure": {"cell": {"a": 5.766, "b": 7.526, "c": 11.662, "alpha": 79.23, "beta": 81.88, "gamma": 89.39}, "sites": [["C", "2i", 0.0688, 0.2187, 0.3437], ["C", "2i", 0.0651, 0.8042, 0.8333], ["C", "2i", 0.0862, 0.1192, 0.259], ["C", "2i", 0.0837, 0.7282, 0.0296], ["C", "2i", 0.1037, 0.6378, 0.6803], ["C", "2i", 0.187, 0.6498, 0.7803], ["C", "2i", 0.2198, 0.4955, 0.6199], ["C", "2i", 0.2255, 0.1545, 0.4339], ["C", "2i", 0.2449, 0.963, 0.2769], ["C", "2i", 0.2824, 0.8632, 0.9701], ["C", "2i", 0.3511, 0.9912, 0.3881], ["C", "2i", 0.3806, 0.522, 0.8063], ["C", "2i", 0.3862, 0.406, 0.7079], ["H", "2i", -0.012, 0.7664, 0.1086], ["H", "2i", 0.0952, 0.3978, 0.6031], ["H", "2i", 0.1287, 0.1148, 0.5229], ["H", "2i", 0.1457, 0.5896, 0.0502], ["H", "2i", 0.1478, 0.834, 0.2916], ["H", "2i", 0.29, 0.9778, 0.0143], ["H", "2i", 0.316, 0.5544, 0.5332], ["H", "2i", 0.3308, 0.8698, 0.4567], ["H", "2i", 0.3507, 0.2601, 0.4393], ["H", "2i", 0.3269, 0.2677, 0.7465], ["H", "2i", 0.3507, 0.4382, 0.8947], ["H", "2i", 0.3822, 0.9606, 0.2025], ["H", "2i", 0.453, 0.7977, 0.962], ["H", "2i", 0.4356, 0.6031, 0.3366], ["H", "2i", 0.453, 0.4046, 0.1999], ["H", "2i", 0.4613, 0.9804, 0.6359], ["O", "2i", 0.075, 0.2578, 0.0559], ["O", "2i", 0.2197, 0.9336, 0.8556]], "relaxed_in": "r²SCAN+rVV10", "starting_structure": "a measured one from the Crystallography Open Database"}, "values": {"filled_shells": {"C 2p": {"electrons_per_atom": 2.8, "centre_eV": -5.48, "lower_mark_eV": -9.4, "upper_mark_eV": -2.6}, "H 1s": {"electrons_per_atom": 0.7, "centre_eV": -5.85, "lower_mark_eV": -10.3, "upper_mark_eV": -2.7}, "O 2p": {"electrons_per_atom": 4.5, "centre_eV": -4.88, "lower_mark_eV": -10.1, "upper_mark_eV": -1.7}}, "shares_within_0.3_eV_of_the_valence_band_top_percent": {"C 2p": 80, "H 1s": 15, "O 2p": 3, "the rest": 1}, "shares_within_0.3_eV_of_the_conduction_band_bottom_percent": {"C 2p": 81, "H 1s": 8, "O 2p": 5, "the rest": 6}, "shares_of_the_highest_filled_state_percent": {"C 2p": 82, "H 1s": 14, "O 2p": 3, "the rest": 1}, "shares_of_the_lowest_empty_state_percent": {"C 2p": 80, "H 1s": 9, "O 2p": 5, "the rest": 6}}, "ground_state": {"method": "r²SCAN+rVV10", "program": "our DFT code", "energy_above_hull_meV_per_atom": 210, "magnetic_order": "none"}, "notes_on_the_results": {"notes": ["What a shell has below the lowest energy that is counted, as in the 2s bands of N, O and F, is left out, so its count can be short. That limit may run through a band here, so the marks and centres of H 1s and O 2p may depend on it.", "The remaining notes are on the crystal's structure and ground state.", "Its volume ends 5% smaller than in the measured structure from which it began. The calculation leaves out thermal and zero-point expansion."]}, "run_times": {"this_property": ["Our DFT code, r²SCAN+rVV10 single point with density of states (62 atoms, 60 k-points, 400-point k-mesh for the density of states): 1.9 min on 16 vCPUs (AMD EPYC)."]}}